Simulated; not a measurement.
{"formula": "NiPt2Zn3", "space_group": "P-3m1", "property": "orbital make-up of the electronic states", "method": {"name": "r²SCAN, with Löwdin's projections of the states", "program": "our DFT code", "known_error": "In our tests on 61 crystals, our DFT code and VASP agreed within 0.05 eV on a centre and 1 point on a share nine times in ten, but another choice of orbitals often changes a share by 10 to 60% of itself, and typically moves a centre by 0.1 eV, or by 0.3 for an early metal's d and 0.7 for a metal's p."}, "notes": ["Our DFT code projects the states on free atoms' orbitals, made orthogonal by Löwdin's method, and our own script averages over energy, so counts and shares are approximate.", "A shell's centre is the mean energy of the middle 80% of its filled states, over all its element's atoms, and its marks are the means around their 10% and 90% points. Its count includes its share of the bonds, so a formally empty shell has one too.", "In our tests against measurement (in arXiv:1505.05245 and arXiv:2007.11150), r²SCAN put the d states of Zn and Cd 1.6 to 3.2 eV too high.", "Energies are from the Fermi level, and states are counted down to −12 eV, or −17 for Zn 3d. A shell may have gaps between its marks, so its centre is a mean and needn't be a level. Weight in a distant band can pull a mark far out, and the centre too.", "Densities of states are of both spins, and are converged to about 5%, except beside narrow peaks and in dips. Those at the Fermi level are averaged over about 0.1 eV, so beside a steep edge they take in its tail.", "These states are calculated without spin–orbit coupling, which would split Pt 5d."], "caution": "Some of these results are doubtful; see the notes after them.", "values": {"filled_shells": {"Ni 3d": {"electrons_per_atom": 9.0, "centre_eV": -1.72, "lower_mark_eV": -3.4, "upper_mark_eV": -1.0}, "Pt 5d": {"electrons_per_atom": 9.3, "centre_eV": -3.75, "lower_mark_eV": -6.6, "upper_mark_eV": -1.9}, "Zn 3d": {"electrons_per_atom": 10.0, "centre_eV": -7.56, "lower_mark_eV": -8.0, "upper_mark_eV": -6.4}}, "states_at_the_fermi_level_per_eV_per_atom": 0.38, "mean_states_per_eV_per_atom_in_ranges_from_the_fermi_level": {"−1.5 to 0 eV": 0.6, "−0.3 to 0 eV": 0.3, "0 to 0.3 eV": 0.43, "0 to 1.5 eV": 0.33}, "shares_at_the_fermi_level_percent": {"Ni 3d": 32, "Pt 5d": 24, "Zn 3d": 1, "the rest": 43}, "states_at_the_fermi_level_per_eV_per_atom_of_its_element": {"Ni 3d": 0.73, "Pt 5d": 0.27, "Zn 3d": 0.008}}, "structure": {"cell": {"a": 4.231, "c": 10.383}, "sites": [["Ni", "2d", "1/3", "2/3", 0.1655], ["Pt", "1a", 0, 0, 0], ["Pt", "1b", 0, 0, 0.5], ["Pt", "2d", "1/3", "2/3", 0.6712], ["Zn", "2c", 0, 0, 0.2444], ["Zn", "2d", "1/3", "2/3", 0.4111], ["Zn", "2d", "1/3", "2/3", 0.9184]], "relaxed_in": "r²SCAN", "starting_structure": "a calculated one from the Alexandria database"}, "ground_state": {"method": "r²SCAN", "program": "our DFT code", "energy_above_hull_meV_per_atom": 42, "magnetic_order": "antiferromagnetic", "kind_of_order_is_decided_in_this_method": false}, "notes_on_the_results": {"notes": ["Within 1.5 eV of the Fermi level the density of states, per eV and atom and averaged over about 0.1 eV, is highest (1.87) at the lower end of that range. Within 1.5 eV of the Fermi level it is lowest (0.25) at the upper end of that range.", "The rest of the states lies in shells that aren't named, such as most elements' outer s, or in no orbital, as between the atoms. At the Fermi level it is so large that the named shells are a poor description. Most metals' empty p shells aren't projected on, so their neighbours' counts and shares take in part of that weight.", "The remaining notes are on the crystal's structure and ground state.", "Another structure of this formula, one from Alexandria in space group P4/mmm, lies 20 meV per atom below the crystal.", "The magnetic order is undecided, since the lowest states are too close to rank with confidence. DFT often gives a metal weak moments that the real one lacks, so this one's may not be real."]}, "run_times": {"this_property": ["Our DFT code, r²SCAN single point with density of states (24 atoms, 300 k-points, 1,296-point k-mesh for the density of states, spin-polarised): 1.8 min on 16 vCPUs (Intel Xeon)."]}}